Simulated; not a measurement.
{"series": "A molecule breaks one of a surface atom's bonds (the etchant: HF; the surface: α-cristobalite SiO₂(101) with 4.9 single silanols per nm²; the site: 1; the bond: to *O (a back bond); the atom's end groups: F₃; the atom's bonds to the solid: 1; the earlier steps: 2 × HF; the reacting element: Hf)", "what_changes": "the proton's relay", "about": "These values are gathered from the members' own records, and the series may have further members that aren't given here. A pair of members is compared in the methods that have both. The methods disagree on it if two put it in opposite orders, each by more than any stated margin, and it's otherwise too close to tell if one is within that margin. Signs are counted likewise. A percentage is null where the mean size is within the margin. Agreement between methods doesn't show that they're right.", "quantities": [{"quantity": "the adsorption energy, in eV", "methods_and_checks": ["Plane-wave PAW DFT on slabs in VASP 6.6.1, with no zero-point terms. A learned potential proposed the structures, r²SCAN+rVV10 converged them, and any other method is a single point on those. Where 17 saddles from the same search were set against experiments, mostly for small molecules on silicon and metals, r²SCAN+rVV10's energy from the gas was off by 0.38 eV on average (70% of their mean size), and too low in 16. Against seven measured activation energies of eliminations from silanes, halodisilanes and germanes in the gas, r²SCAN+rVV10 with zero-point terms was off by 0.18 eV on average (8%), and missed our mark on the changes between like reactions (0.28 eV off, or about 100% of their mean size). On those molecules ωB97M-V (7%) and CCSD(T) (5%) met our marks. The highest step of one atom's removal didn't predict the measured activation energies of eight whole etches of Si and SiO₂, and missed our mark. Three of those, all by halogens or their atoms, had a stage for which no path to a stable product was found, and the other five were off by 0.8 eV on average (about 80%). These checks, and any counts of repeated searches, are from calculations in our DFT code, another code. The quickest 26 of 28 steps that were searched afresh in both codes had the same sort of outcome, though in one a search found only a part of the path. Their r²SCAN+rVV10 barriers and other energies differed by a mean 0.018 eV (under 2%), and by at most 0.05 eV but for two reaction energies (0.13 and 0.28 eV), whose searches probably found different products. The other 2 weren't compared. RPBE has no dispersion term, so can put a state that dispersion binds, as it does a large adsorbed molecule, far too high. The methods' agreement is therefore also counted without it."], "members": [{"member": "H₂O", "note": "Its own record lists a doubt. Its path starts with one bond already parted, for which no saddle was located.", "r²SCAN+rVV10": -1.48, "HSE06-D3(BJ)": -1.3, "rev-vdW-DF2": -1.36, "RPBE": -0.69}, {"member": "none", "r²SCAN+rVV10": -0.75, "HSE06-D3(BJ)": -0.7, "rev-vdW-DF2": -0.69, "RPBE": -0.44}], "agreement": {"margin": 0.03, "all methods but RPBE": {"on_each_member's_sign": {"agree": 2, "disagree": 0}, "on_each_pair's_order": {"agree": 1, "disagree": 0}}, "all methods": {"on_each_member's_sign": {"agree": 2, "disagree": 0}, "on_each_pair's_order": {"agree": 1, "disagree": 0}}, "HSE06-D3(BJ) against r²SCAN+rVV10": {"on_each_member's_sign": {"agree": 2, "disagree": 0}, "on_each_pair's_order": {"agree": 1, "disagree": 0}, "mean_difference": 0.115, "mean_absolute_difference_as_percent_of_the_mean_size": 10.3, "mean_absolute_difference_in_changes_between_members_as_percent_of_their_mean_size": 17.8}, "rev-vdW-DF2 against r²SCAN+rVV10": {"on_each_member's_sign": {"agree": 2, "disagree": 0}, "on_each_pair's_order": {"agree": 1, "disagree": 0}, "mean_difference": 0.09, "mean_absolute_difference_as_percent_of_the_mean_size": 8.1, "mean_absolute_difference_in_changes_between_members_as_percent_of_their_mean_size": 8.2}, "RPBE against r²SCAN+rVV10": {"on_each_member's_sign": {"agree": 2, "disagree": 0}, "on_each_pair's_order": {"agree": 1, "disagree": 0}, "mean_difference": 0.55, "mean_absolute_difference_as_percent_of_the_mean_size": 49.3, "mean_absolute_difference_in_changes_between_members_as_percent_of_their_mean_size": 65.8}}}, {"quantity": "the reaction energy, in eV", "methods_and_checks": ["Plane-wave PAW DFT on slabs in VASP 6.6.1, with no zero-point terms. A learned potential proposed the structures, r²SCAN+rVV10 converged them, and any other method is a single point on those. Where 17 saddles from the same search were set against experiments, mostly for small molecules on silicon and metals, r²SCAN+rVV10's energy from the gas was off by 0.38 eV on average (70% of their mean size), and too low in 16. Against seven measured activation energies of eliminations from silanes, halodisilanes and germanes in the gas, r²SCAN+rVV10 with zero-point terms was off by 0.18 eV on average (8%), and missed our mark on the changes between like reactions (0.28 eV off, or about 100% of their mean size). On those molecules ωB97M-V (7%) and CCSD(T) (5%) met our marks. The highest step of one atom's removal didn't predict the measured activation energies of eight whole etches of Si and SiO₂, and missed our mark. Three of those, all by halogens or their atoms, had a stage for which no path to a stable product was found, and the other five were off by 0.8 eV on average (about 80%). These checks, and any counts of repeated searches, are from calculations in our DFT code, another code. The quickest 26 of 28 steps that were searched afresh in both codes had the same sort of outcome, though in one a search found only a part of the path. Their r²SCAN+rVV10 barriers and other energies differed by a mean 0.018 eV (under 2%), and by at most 0.05 eV but for two reaction energies (0.13 and 0.28 eV), whose searches probably found different products. The other 2 weren't compared. RPBE has no dispersion term, so can put a state that dispersion binds, as it does a large adsorbed molecule, far too high. The methods' agreement is therefore also counted without it. A relay comes back unchanged, so it can't change this energy. Any differences here only show which forms of the surface and the product each case's search found."], "members": [{"member": "H₂O", "note": "Its own record lists a doubt. It's to the lowest product found. The path's own is +0.94 eV in r²SCAN+rVV10.", "r²SCAN+rVV10": 0.84, "HSE06-D3(BJ)": 0.85, "rev-vdW-DF2": 0.57, "RPBE": -0.24}, {"member": "none", "note": "It's to the lowest product found. The path's own is +0.96 eV in r²SCAN+rVV10.", "r²SCAN+rVV10": 0.84, "HSE06-D3(BJ)": 0.86, "rev-vdW-DF2": 0.57, "RPBE": -0.24}], "agreement": {"margin": 0.03, "all methods but RPBE": {"on_each_member's_sign": {"agree": 2, "disagree": 0}, "on_each_pair's_order": {"agree": 0, "disagree": 0, "too_close_to_tell": 1}}, "all methods": {"on_each_member's_sign": {"agree": 0, "disagree": 2}, "on_each_pair's_order": {"agree": 0, "disagree": 0, "too_close_to_tell": 1}}, "HSE06-D3(BJ) against r²SCAN+rVV10": {"on_each_member's_sign": {"agree": 2, "disagree": 0}, "on_each_pair's_order": {"agree": 0, "disagree": 0, "too_close_to_tell": 1}, "mean_difference": 0.015, "mean_absolute_difference_as_percent_of_the_mean_size": 1.8, "mean_absolute_difference_in_changes_between_members_as_percent_of_their_mean_size": null}, "rev-vdW-DF2 against r²SCAN+rVV10": {"on_each_member's_sign": {"agree": 2, "disagree": 0}, "on_each_pair's_order": {"agree": 0, "disagree": 0, "too_close_to_tell": 1}, "mean_difference": -0.27, "mean_absolute_difference_as_percent_of_the_mean_size": 32.1, "mean_absolute_difference_in_changes_between_members_as_percent_of_their_mean_size": null}, "RPBE against r²SCAN+rVV10": {"on_each_member's_sign": {"agree": 0, "disagree": 2}, "on_each_pair's_order": {"agree": 0, "disagree": 0, "too_close_to_tell": 1}, "mean_difference": -1.08, "mean_absolute_difference_as_percent_of_the_mean_size": 128.6, "mean_absolute_difference_in_changes_between_members_as_percent_of_their_mean_size": null}}}]}